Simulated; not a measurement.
{"formula": "Mn4GaSiC2", "space_group": "P-6m2", "property": "optical response and colour of a metal", "method": {"name": "r²SCAN", "program": "dft", "known_error": "In our tests on 21 metals, its reflectance near 633 nm missed the measured one by 4 percentage points in the median, but by 19 to 28 in copper, TiN and AuAl₂, and in an earlier test by 38 in VN."}, "notes": ["The spectrum is that of independent particles, without local fields or spin–orbit coupling. The free electrons' damping isn't calculated, but taken as 0.1 eV. The transitions between bands are smeared by 0.1 eV, and their lifetimes, which would smooth peaks and dips, are left out.", "A reflectance is a flat surface's at normal incidence, and the colour is that of its mirror reflection in daylight. They and ε are means over polarisations. The film is free-standing and has that mean ε, and the sunlight is AM1.5G. The sphere is far smaller than the wavelength, and a value for a range is a mean over photon energy.", "These are the figures of the magnetic order that is given, and can change much with that order. The plasma energy and colour can be far off if the moments are false.", "The lowest plasmon is taken as the first energy at which ε₁ rises through zero with an ε₂ under 2, or under 5 if that zero is sharp. The strongest peak of energy loss can lie far higher. Over 8 eV ε₁ often grazes zero, so the plasmon can be many eV wide, and another zero could have counted. Its energy hasn't been tested against measurement.", "The remaining notes are on the crystal's structure and ground state.", "r²SCAN can give a metal moments that are too large, or that the real one lacks, and can choose the wrong order."], "caution": "The crystal's structure or ground state is in some doubt; see the notes after the results.", "values": {"unscreened_plasma_energy_of_free_electrons_eV": 2.82, "least_unscreened_plasma_energy_over_polarisations_eV": 2.22, "polarisation_of_plasmon_and_onset": "across c", "lowest_plasmon_eV": 13.93, "interband_onset_eV": null, "reflectance_percent": {"450 nm": 50, "550 nm": 57, "633 nm": 57, "650 nm": 56}, "permittivity_at_633_nm": {"ε1": 8.8, "ε2": 30}, "interband_ε2": {"0.5 eV": 35, "0.75 eV": 36, "1 eV": 28, "1.25 eV": 23, "1.5 eV": 23, "2 eV": 30, "3 eV": 15, "5 eV": 13}, "colour_CIELAB": {"L*": 79, "a*": 0, "b*": 6, "C*": 6}, "sunlight_absorbed_by_an_opaque_piece_percent": 46, "daylight_through_a_10_nm_film_percent": 18, "width_of_hyperbolic_range_eV": 0.0, "absorption_of_a_small_sphere_in_water_um2_per_um3": {"400 to 700 nm": 12, "700 to 1350 nm": 3.7}, "mean_interband_ε2_from_800_to_2500_nm": 29}, "structure": {"cell": {"a": 2.853, "c": 12.311}, "sites": [["Mn", "2g", 0, 0, 0.3455], ["Mn", "2h", "1/3", "2/3", 0.1679], ["Ga", "1a", 0, 0, 0], ["Si", "1d", "1/3", "2/3", 0.5], ["C", "2i", "2/3", "1/3", 0.2541]], "relaxed_in": "r²SCAN", "starting_structure": "a calculated one from the Open Quantum Materials Database"}, "ground_state": {"method": "r²SCAN", "program": "dft", "energy_above_hull_meV_per_atom": 82, "magnetic_order": "antiferromagnetic"}, "notes_on_the_results": {"notes": ["The free electrons' plasma energy is 2.82 eV (3.1 across c and 2.2 along c). The plasmon is given for light polarised across c, where the crystal conducts best. That polarisation's ε₁ first rises through zero at 0.45 eV, but with an ε₂ of 44 that is too damped to count as a plasmon. The lowest zero that is sharp, or has little loss, is the plasmon at 13.93 eV.", "Up to 8 eV, the mean ε₂ of the transitions between bands has local peaks of 38 at 0.6 eV, 30 at 2.0 eV and 8.0 at 7.4 eV. For light polarised across c, the ε₂ of the transitions between bands is already over 1 at 0.3 eV, the lowest energy that is looked at, so no onset is given. A clear window, in which it stays under 1 just above the plasmon, is looked for only where the plasmon lies under 5 eV.", "At 633 nm, depending on the polarisation, it reflects 58% across c and 54% along c, a contrast of 4 points.", "The absorption of a small sphere of it in water has no strong, clear peak between 0.5 and 5 eV, but rises to 40 μm² per μm³ by 5 eV. The sphere's plasmon needs ε₁ near −3.5 and a small ε₂.", "From 4.16 eV to 5.44 eV, ε₁ is negative for one polarisation and positive for another, and that is the widest of several such stretches. But to count as hyperbolic it has to be larger in size than ε₂ in both, and no such range is 0.05 eV wide. Within that stretch it comes nearest at 4.40 eV, where ε is −2.7 + 13i across c and 4.0 + 15i along c.", "The remaining notes are on the crystal's structure and ground state.", "Against the structure on which the magnetic orders were first compared, the lowest one's relaxation strains the crystal by up to 1.8%."]}, "run_times": {"this_property": ["r²SCAN single point with independent-particle optics (8 atoms, 1,156 k-points, 93 bands, k·p interpolation between the k-points, spin-polarised): 58 s on 16 vCPUs (AMD EPYC)."]}}